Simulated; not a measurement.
{"formula": "C15H30O4", "space_group": "P1", "property": "effective masses", "method": {"name": "r²SCAN+rVV10 without spin–orbit coupling or phonons, as the bare bands' conductivity masses, averaged over each edge's carriers at 300 K", "program": "The DFT code and BoltzTraP2 26.3.1"}, "notes": ["A carrier's mass is the harmonic mean over directions.", "The distance to the next band is the least at one k-point, among the states within 0.1 eV of the edge.", "Values are capped at 50 mₑ. A heavier mass is only rough, and the interpolation's noise can make it far too light.", "Coordinates of k are in the reciprocal axes of the conventional cell.", "The remaining notes are on the crystal's structure and ground state.", "In a crystal of molecules, the gap in r²SCAN+rVV10 was typically 35 to 45% narrower than by G₀W₀ in our tests."], "caution": "Some of these results are doubtful; see the notes after them.", "values": {"electron_mass_mₑ": 1.3, "electron_masses_by_direction_mₑ": {"at 9° from [101]": 1.1, "at 10° from the normal to the ac plane": 1.4, "at 8° from [10−1]": 1.6}, "electron_density_of_states_mass_mₑ": 1.3, "effective_density_of_conduction_states_at_300_K_per_cm3": 3.7e+19, "conduction_bottom_at": "Γ", "distance_to_the_next_conduction_band_eV": 0.87, "hole_mass_mₑ": 7.9, "hole_masses_by_direction_mₑ": {"at 2° from c": 5.1, "at 2° from b": 6.1, "at 2° from the normal to the bc plane": "over 50"}, "hole_density_of_states_mass_mₑ": 9.2, "effective_density_of_valence_states_at_300_K_per_cm3": 7e+20, "valence_top_at": "zone-boundary point k = (0.5, −0.5, 0)", "distance_to_the_next_valence_band_eV": 0.33}, "structure": {"cell": {"a": 6.833, "b": 7.325, "c": 7.676, "alpha": 91.21, "beta": 109.72, "gamma": 99.46}, "sites": [["C", "1a", 0, 0, 0], ["C", "1a", 0.002, 0.3511, 0.1892], ["C", "1a", 0.0481, 0.1133, 0.4305], ["C", "1a", 0.1143, 0.1878, 0.9681], ["C", "1a", 0.1605, 0.884, 0.1069], ["C", "1a", 0.1905, 0.3291, 0.1352], ["C", "1a", 0.4189, 0.491, 0.7491], ["C", "1a", 0.4754, 0.8442, 0.7339], ["C", "1a", 0.5356, 0.6604, 0.6921], ["C", "1a", 0.6565, 0.9902, 0.7214], ["C", "1a", 0.6909, 0.1816, 0.2569], ["C", "1a", 0.7743, 0.6935, 0.8018], ["C", "1a", 0.8571, 0.9039, 0.8071], ["C", "1a", 0.8938, 0.5719, 0.7286], ["C", "1a", 0.9054, 0.1668, 0.2457], ["H", "1a", -0.0082, -0.0313, 0.4474], ["H", "1a", 0.0069, 0.2456, 0.8517], ["H", "1a", 0.0529, 0.577, 0.8277], ["H", "1a", 0.0423, 0.2001, 0.545], ["H", "1a", 0.0839, 0.7547, 0.1419], ["H", "1a", 0.2131, 0.128, 0.4409], ["H", "1a", 0.245, 0.1618, 0.9248], ["H", "1a", 0.2544, 0.8506, 0.0243], ["H", "1a", 0.2599, 0.4632, 0.1013], ["H", "1a", 0.2692, 0.9594, 0.2364], ["H", "1a", 0.2499, 0.4708, 0.6717], ["H", "1a", 0.3137, 0.2876, 0.2525], ["H", "1a", 0.3191, 0.8585, 0.639], ["H", "1a", 0.3496, 0.5988, 0.4323], ["H", "1a", 0.446, 0.5073, 0.8977], ["H", "1a", 0.4753, 0.3662, 0.7204], ["H", "1a", 0.4737, 0.8503, 0.8759], ["H", "1a", 0.5875, 0.2158, 0.1235], ["H", "1a", 0.6329, 1.0127, 0.5761], ["H", "1a", 0.6174, 0.0495, 0.2905], ["H", "1a", 0.6486, 0.6771, 0.3352], ["H", "1a", 0.6672, 0.1233, 0.7936], ["H", "1a", 0.7062, 0.2892, 0.3636], ["H", "1a", 0.7493, 0.7925, 0.2039], ["H", "1a", 0.7854, 0.6589, 0.9424], ["H", "1a", 0.8126, 0.4271, 0.7013], ["H", "1a", 0.9087, 0.6179, 0.5987], ["H", "1a", 0.8795, 0.3891, 0.0674], ["H", "1a", 0.9561, 0.9237, 0.7204], ["H", "1a", 0.9421, 0.5601, 0.3157], ["O", "1a", 0.0611, 0.4937, 0.336], ["O", "1a", 0.5021, 0.6363, 0.496], ["O", "1a", 0.7227, 0.6699, 0.2468], ["O", "1a", 0.8562, 0.0206, 0.0989]], "relaxed_in": "r²SCAN+rVV10", "starting_structure": "a measured one from the Crystallography Open Database"}, "ground_state": {"method": "r²SCAN+rVV10", "program": "dft", "energy_above_hull_meV_per_atom": 86, "magnetic_order": "none"}, "notes_on_the_results": {"notes": ["Holes, whose edge lies at the zone-boundary point k = (0.5, −0.5, 0): 5.06 mₑ at 2° from c, 6.06 at 2° from b and 66 at 2° from the normal to the bc plane, with a harmonic mean of 7.94. Their density-of-states mass, with all bands and valleys, is 9.21 mₑ. At the edge's own wavevector, the next band lies 0.40 eV lower. Among the states within 0.1 eV of the edge, that vertical distance falls to about 0.33 eV.", "HSE06 puts the valence top at zone-boundary point k = (0, 0.5, 0), so the holes' masses may differ from these.", "The remaining notes are on the crystal's structure and ground state.", "Its volume ends 8% smaller than in the measured structure from which it began. The calculation leaves out thermal and zero-point expansion."], "on_the_method": {"known_error": "We have no test on crystals of molecules or on bands as narrow as its holes', whose masses depend strongly on the functional, and whose real carriers often hop as small polarons."}}, "run_times": {"this_property": ["r²SCAN+rVV10 single point with band energies, 6 runs (49 atoms, 36 k-points): from 9 s (bands at 1 k-point) to 49 s (bands at 320 k-points) on 16 vCPUs (AMD EPYC), summing to 2.7 min.", "BoltzTraP2, band interpolation and Boltzmann transport (49 atoms, 3 bands, 471 irreducible k-points): 8 s on 4 vCPUs (AMD EPYC).", "Together these used 43 vCPU-minutes."]}}